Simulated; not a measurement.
{"formula": "KY3F10", "space_group": "Fm-3m", "property": "infrared spectrum", "method": {"name": "r²SCAN, from the harmonic vibrations at Γ and the Born charges", "program": "dft", "known_error": "In our tests of r²SCAN on 200 measured infrared and Raman lines of 41 crystals, half of the frequencies were within 1.6% and nine in ten within 7%, soft ones worst, but no intensity was compared with a measurement."}, "notes": ["Only a few kinds of bond are examined in naming a mode's motion, so it may also stretch others.", "The lines are at their harmonic, transverse frequencies. Stability away from Γ wasn't calculated. Intensities are areas, averaged over directions and for a mole of the formula as it's written. A relative one has the largest as 100, and is null where symmetry forbids the line. Only the main shares of the kinetic energy are given.", "The remaining notes are on the crystal's structure and ground state.", "The gap of a halide in r²SCAN is typically 25 to 35% too narrow, by our tests."], "caution": "Some of these results are doubtful; see the notes after them.", "values": {"infrared_active_lines": 7, "strongest_line_cm-1": 296, "its_intensity_km_per_mol": 980, "total_intensity_km_per_mol": 4157, "highest_polar_longitudinal_frequency_cm-1": 556, "lines": [{"frequency_cm-1": 68, "symmetry": "T1g", "relative_intensity": null, "raman_active": false, "kinetic_energy": "Y 53%, F 47%"}, {"frequency_cm-1": 87, "symmetry": "T2g", "relative_intensity": null, "raman_active": true, "kinetic_energy": "K 92%"}, {"frequency_cm-1": 90, "symmetry": "T1u", "relative_intensity": 22, "raman_active": false, "kinetic_energy": "K 86%"}, {"frequency_cm-1": 113, "symmetry": "T2u", "relative_intensity": null, "raman_active": false, "kinetic_energy": "F 71%, Y 29%"}, {"frequency_cm-1": 138, "symmetry": "Eu", "relative_intensity": null, "raman_active": false, "kinetic_energy": "F 100%"}, {"frequency_cm-1": 141, "symmetry": "Eg", "relative_intensity": null, "raman_active": true, "kinetic_energy": "Y 92%"}, {"frequency_cm-1": 151, "symmetry": "T1g", "relative_intensity": null, "raman_active": false, "kinetic_energy": "F 68%, Y 32%"}, {"frequency_cm-1": 163, "symmetry": "A2u", "relative_intensity": null, "raman_active": false, "kinetic_energy": "F 100%"}, {"frequency_cm-1": 166, "symmetry": "T2g", "relative_intensity": null, "raman_active": true, "kinetic_energy": "F 62%, Y 36%"}, {"frequency_cm-1": 172, "symmetry": "T1u", "relative_intensity": 60, "raman_active": false, "kinetic_energy": "F 62%, Y 36%"}, {"frequency_cm-1": 182, "symmetry": "T2g", "relative_intensity": null, "raman_active": true, "kinetic_energy": "F 96%"}, {"frequency_cm-1": 204, "symmetry": "T2u", "relative_intensity": null, "raman_active": false, "kinetic_energy": "Y 65%, F 35%"}, {"frequency_cm-1": 228, "symmetry": "Eg", "relative_intensity": null, "raman_active": true, "kinetic_energy": "F 100%"}, {"frequency_cm-1": 236, "symmetry": "T1u", "relative_intensity": 77, "raman_active": false, "kinetic_energy": "F 77%, Y 21%"}, {"frequency_cm-1": 253, "symmetry": "Eu", "relative_intensity": null, "raman_active": false, "kinetic_energy": "F 100%", "motion": "stretches Y–F"}, {"frequency_cm-1": 253, "symmetry": "T1u", "relative_intensity": 0, "raman_active": false, "kinetic_energy": "F 97%"}, {"frequency_cm-1": 258, "symmetry": "T1g", "relative_intensity": null, "raman_active": false, "kinetic_energy": "F 95%", "motion": "stretches Y–F"}, {"frequency_cm-1": 273, "symmetry": "A1g", "relative_intensity": null, "raman_active": true, "kinetic_energy": "Y 59%, F 41%"}, {"frequency_cm-1": 274, "symmetry": "T2g", "relative_intensity": null, "raman_active": true, "kinetic_energy": "F 96%"}, {"frequency_cm-1": 296, "symmetry": "T1u", "relative_intensity": 100, "raman_active": false, "kinetic_energy": "Y 76%, F 23%"}, {"frequency_cm-1": 308, "symmetry": "A1g", "relative_intensity": null, "raman_active": true, "kinetic_energy": "F 63%, Y 37%"}, {"frequency_cm-1": 314, "symmetry": "A2u", "relative_intensity": null, "raman_active": false, "kinetic_energy": "F 100%"}, {"frequency_cm-1": 324, "symmetry": "T2g", "relative_intensity": null, "raman_active": true, "kinetic_energy": "F 69%, Y 30%", "motion": "stretches Y–F"}, {"frequency_cm-1": 345, "symmetry": "T1u", "relative_intensity": 86, "raman_active": false, "kinetic_energy": "F 95%", "motion": "stretches Y–F"}, {"frequency_cm-1": 346, "symmetry": "A1g", "relative_intensity": null, "raman_active": true, "kinetic_energy": "F 96%"}, {"frequency_cm-1": 348, "symmetry": "T2u", "relative_intensity": null, "raman_active": false, "kinetic_energy": "F 99%", "motion": "stretches Y–F"}, {"frequency_cm-1": 361, "symmetry": "T2g", "relative_intensity": null, "raman_active": true, "kinetic_energy": "F 73%, Y 25%"}, {"frequency_cm-1": 364, "symmetry": "A2g", "relative_intensity": null, "raman_active": false, "kinetic_energy": "F 100%", "motion": "stretches Y–F"}, {"frequency_cm-1": 374, "symmetry": "Eg", "relative_intensity": null, "raman_active": true, "kinetic_energy": "F 93%", "motion": "stretches Y–F"}, {"frequency_cm-1": 401, "symmetry": "T2u", "relative_intensity": null, "raman_active": false, "kinetic_energy": "F 94%", "motion": "stretches Y–F"}, {"frequency_cm-1": 406, "symmetry": "T1g", "relative_intensity": null, "raman_active": false, "kinetic_energy": "F 90%", "motion": "stretches Y–F"}, {"frequency_cm-1": 494, "symmetry": "T1u", "relative_intensity": 80, "raman_active": false, "kinetic_energy": "F 97%", "motion": "stretches Y–F"}, {"frequency_cm-1": 500, "symmetry": "Eg", "relative_intensity": null, "raman_active": true, "kinetic_energy": "F 99%", "motion": "stretches Y–F"}]}, "structure": {"cell": {"a": 11.54}, "sites": [["K", "8c", 0.25, 0.25, 0.25], ["Y", "24e", 0.2599, 0, 0], ["F", "32f", 0.3879, 0.3879, 0.3879], ["F", "48h", 0, 0.1659, 0.1659]], "relaxed_in": "r²SCAN", "starting_structure": "a measured one from the Crystallography Open Database"}, "ground_state": {"method": "r²SCAN", "program": "dft", "energy_above_hull_meV_per_atom": 0, "magnetic_order": "none"}, "notes_on_the_results": {"notes": ["By symmetry, the optical modes are 3A1g + 4Eg + 6T2g, seen in Raman spectra alone; 7T1u, seen in infrared spectra alone; and A2g + 2A2u + 2Eu + 4T1g + 4T2u, seen in neither.", "The second strongest line, at 345 cm⁻¹, is 86% as strong as the strongest, so a small error could make them change places.", "The Born charges, as means over directions and each element's atoms, are 1.22 for K, 3.70 for Y and −1.23 for F. A line's dipole needn't follow from the mean Born charges, since their principal values run from −2.06 to −0.77 for F. A flat surface's strongest phonon polariton, at which the permittivity is −1, lies at 530 cm⁻¹, and most of its motion is that of lines of higher frequency than the one at 296 cm⁻¹."]}, "run_times": {"this_property": ["r²SCAN DFPT Γ-point phonons, permittivity and Born charges with their ground state (28 atoms, 3×3×3 k-mesh, further k-points of its own for the field's response): 38 s on 16 vCPUs (AMD EPYC)."]}}